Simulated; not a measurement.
{"formula": "La2InAl5", "space_group": "Amm2", "property": "relaxed structure and formation energy", "method": {"name": "r²SCAN", "program": "dft", "known_error": "On alloys and other crystals with few anions or none in our tests, it missed measured formation enthalpies by 0.05 eV per atom and volumes by 1.5% on average. Its competing phases and elements may have used any of our builds. Put on one zero, their energies agreed within 0.13 meV per atom in nine of ten, but about one magnetic run in fifty ended in another state."}, "notes": ["A learned potential took the relaxation's first steps, and DFT finished it. No distortion of lower symmetry was looked for, except any that an order of spins or orbitals brings, so the crystal may be unstable against one.", "The hull is built from a list of measured and predicted phases of these elements, in the same method. Most of those were relaxed by a learned potential and then loosely by DFT, which in a few left the potential's cell as it was.", "The states at the Fermi level are averaged over about 0.1 eV.", "A label such as La1 counts that element's sites, in the structure's order.", "The formation energy is relative to double hcp La, tetragonal In and fcc Al.", "Our list of phases has no other structure of this formula, so none was compared."], "values": {"formation_energy_eV_per_atom": -0.476, "energy_above_hull_meV_per_atom": 24, "cohesive_energy_eV_per_atom": 4.0, "band_gap_eV": 0.0, "states_at_fermi_level_per_eV_per_atom": 0.33, "unenhanced_sommerfeld_coefficient_mJ_per_K2_per_mol_of_atoms": 0.79, "density_g_per_cm3": 4.71, "volume_Å3_per_atom": 23.25, "magnetic_order": "none", "dimensions_of_bonding": 3, "is_polar": true, "nearest_neighbours_Å": {"Al–Al": 2.75, "In–Al": 2.89, "La–In": 3.24, "La–Al": 3.26}, "neighbours": {"La1": "10 Al at 3.28 to 3.42 Å and 2 In at 3.42 Å [distorted anticuboctahedron]", "La2": "2 In at 3.24 Å and 10 Al at 3.26 to 3.53 Å [distorted anticuboctahedron]", "In": "6 Al (4 at 2.89 and 2 at 2.92 Å) and 4 La (2 at 3.24 and 2 at 3.42 Å)", "Al1": "6 Al (2 at 2.75 and 4 at 2.81 Å) and 4 La (2 at 3.28 and 2 at 3.43 Å)", "Al2": "5 Al (1 at 2.76 and 4 at 2.81 Å), 1 In at 2.92 Å and 4 La (2 at 3.26, 1 at 3.40 and 1 at 3.42 Å)", "Al3": "4 Al (1 at 2.75 and 3 at 2.81 Å), 2 In at 2.89 Å and 4 La (2 at 3.29, 1 at 3.30 and 1 at 3.53 Å)"}, "lowest_mixture_of_other_formulas": [{"formula": "LaAl3", "space_group": "P6_3/mmc", "share_of_atoms": 0.833, "formation_energy_eV_per_atom": -0.481, "structure_is_from": "the Materials Project"}, {"formula": "LaIn3", "space_group": "P6_3/mmc", "share_of_atoms": 0.167, "formation_energy_eV_per_atom": -0.598, "structure_is_by_analogy": true}], "energy_above_that_mixture_meV_per_atom": 24}, "structure": {"cell": {"a": 4.649, "b": 6.831, "c": 11.711}, "sites": [["La", "2a", 0, 0, 0], ["La", "2b", 0.5, 0, 0.3235], ["In", "2a", 0, 0, 0.5158], ["Al", "2b", 0.5, 0, 0.8018], ["Al", "4d", 0, 0.2023, 0.7351], ["Al", "4e", 0.5, 0.2056, 0.6004]], "relaxed_in": "r²SCAN", "before_relaxation": {"source": "a calculated one from the Open Quantum Materials Database", "space_group": "Amm2", "cell": {"a": 4.664, "b": 6.791, "c": 11.675}, "sites": [["La", "2a", 0, 0, 0], ["La", "2b", 0.5, 0, 0.3243], ["In", "2a", 0, 0, 0.5152], ["Al", "2b", 0.5, 0, 0.8036], ["Al", "4d", 0, 0.2068, 0.7371], ["Al", "4e", 0.5, 0.2107, 0.5993]]}}, "notes_on_the_results": {"notes": ["No moments survive from a start with parallel spins."]}, "run_times": {"relaxation_and_ground_state": ["The learned potential PET-MAD, first guess at the structure, which DFT may not use (8 atoms): 15 s on 4 vCPUs (AMD EPYC).", "r²SCAN single point, 4 runs (8 atoms): from 8 s (168 k-points, light settings) to 18 s (480 k-points) on 4 vCPUs (AMD EPYC), summing to 55 s.", "r²SCAN relaxation, 2 runs (8 atoms): 12 s (192 k-points, 5 steps) and 12 s (480 k-points, 4 steps) on 16 vCPUs (AMD EPYC).", "r²SCAN single point with band energies (8 atoms, 252 k-points, bands at 211 k-points): 9 s on 16 vCPUs (AMD EPYC).", "Together these used 13 vCPU-minutes."]}}